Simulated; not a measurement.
{"formula": "Na2Tl2MnO6", "space_group": "C2/m", "property": "refractive index and optical absorption", "method": {"name": "r²SCAN by independent particles, moved to HSE06's gap, without excitons, local fields, phonons or spin–orbit coupling", "program": "dft", "known_error": "We have no test on magnets, and in our tests on 54 other crystals with direct gaps over 1.2 eV, it missed the refractive index measured below the gap by 3% on average."}, "notes": ["In a magnet one shift for all transitions is crude, and those within an ion's own shell, which colour many such crystals, are missing. If p, d or f levels of Tl form a band edge, spin–orbit coupling mixes them, which can brighten a weak or forbidden transition, though not one that parity forbids, and can shrink the spread between polarisations.", "The onsets share the error of HSE06's gap. In our tests on 44 magnetic insulators of 3d metals, HSE06 missed the measured gap, mostly an edge of absorption, by 0.7 eV on average, and was usually too wide.", "The remaining notes are on the crystal's structure and ground state.", "r²SCAN can choose the wrong magnetic order, or give one to a crystal that really has none."], "caution": "The crystal's structure or ground state is in some doubt; see the notes after the results.", "structure": {"cell": {"a": 5.655, "b": 9.542, "c": 5.775, "beta": 107.58}, "sites": [["Na", "4g", 0, 0.1592, 0], ["Tl", "4h", 0, 0.3359, 0.5], ["Mn", "2c", 0, 0, 0.5], ["O", "4i", 0.2184, 0, 0.3035], ["O", "8j", 0.2012, 0.146, 0.6996]], "relaxed_in": "r²SCAN", "starting_structure": "a calculated one from the Alexandria database"}, "values": {"refractive_index_at_long_wavelengths": 2.21, "electronic_permittivity": 4.9, "refractive_index_at_589_nm": 2.36, "refractive_index_at_589_nm_by_polarisation": {"nearly perpendicular to the ab plane": 2.08, "at 3° from a": 2.47, "along b": 2.51}, "birefringence_at_long_wavelengths": 0.342, "birefringence_at_589_nm": 0.434, "abbe_number": null, "onset_of_direct_absorption_at_1_per_μm_eV": 2.94, "onset_above_band_gap_eV": 0.48, "onset_of_direct_absorption_at_10_per_μm_eV": 3.44, "direct_absorption_at_589_nm_per_μm": 0, "efficiency_of_an_ideal_solar_cell_0.5_μm_thick_by_direct_absorption_percent": 5.1}, "ground_state": {"method": "r²SCAN", "program": "dft", "energy_above_hull_meV_per_atom": 76, "magnetic_order": "antiferromagnetic"}, "notes_on_the_results": {"notes": ["Every transition is moved up by 0.95 eV, which makes the least direct gap 2.56 eV, as in HSE06. The band gap in HSE06 is 2.45 eV, and without phonons nothing is absorbed between the two.", "The transition across r²SCAN's least direct gap is forbidden or nearly so: its Kane energy 2|p|²/m is under 0.01 eV. The first transition at that point whose mean Kane energy is 1 eV or more lies 0.90 eV higher.", "Direct absorption that is under 1 per μm, but can still matter in a thick piece, begins at the least direct gap of 2.56 eV.", "Some polarisation reaches 1 per μm at 2.86 eV, and at 3.19 eV all of them do, a spread of 0.34 eV. The first polarisation lies at 10° from a and the last at 29° from c, 89° apart.", "Up to 10 eV, the mean ε₂, smoothed by 0.1 eV, has peaks of 6.1 at 6.0 eV and 3.6 at 7.3 eV.", "The mean index rises by 0.1398 from 656 to 486 nm, for an Abbe number of 9.7, which doesn't count, since the crystal absorbs at or near those wavelengths.", "Sunlight (AM1.5G) offers 6.8 mA/cm² above the band gap of 2.45 eV, of which a film 500 nm thick on a mirror, with no reflection at its front, absorbs 2.6 by direct transitions. With only the radiative loss of a perfect absorber with that gap, a film's efficiency would be 5.1%.", "The remaining notes are on the crystal's structure and ground state.", "A non-collinear magnetic order, of which none was calculated, is likely to be lower.", "Without a U, the gap in r²SCAN of a compound with moments on an open d shell can be several times too narrow."]}, "run_times": {"this_property": ["HSE06 single point with band energies (22 atoms, 36 k-points, bands at 4 k-points, spin-polarised): 98 s on 16 vCPUs (Intel Xeon).", "r²SCAN single point with independent-particle optics (22 atoms, 147 k-points, 170 bands, k·p interpolation between the k-points, spin-polarised): 1.7 min on 16 vCPUs (Intel Xeon).", "r²SCAN single point with independent-particle optics (22 atoms, 147 k-points, 1 k-point for the optics, 42 empty bands, spin-polarised): 92 s on 16 vCPUs (Intel Xeon).", "Together these used 78 vCPU-minutes."]}}